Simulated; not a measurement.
{"material": "amorphous Ti₅₁Te₄₉ oxide", "nominal_atomic_percent": {"O": 66.67, "Te": 16.33, "Ti": 17.0}, "how_its_cells_were_made": "The learned potential PET-MAD-S 1.6 cooled 6 melts of about 100 atoms (starting temperature 3000 to 3300 K) at 65 to 73 K/ps, with its pressure corrected to DFT's, to 45% of their starting temperature, and then to 300 K in a few ps. VASP, in r²SCAN+rVV10 without spin, then relaxed each glass's atoms and volume at 0 K. Springs kept the hot anions from pairing. So fast a quench leaves more disorder than a real glass has, and the composition may really crystallise or unmix.", "cell": "Number 5 of 6. One cell's values scatter about the glass's.", "atoms_in_the_cell": {"O": 66, "Te": 16, "Ti": 17}, "structure": {"method": "A learned potential's quench, last relaxed in r²SCAN+rVV10 by our DFT code.", "cubic_cell_side_angstrom": 11.157, "positions_angstrom": {"O": [[5.13, 7.54, 0.71], [4.96, 5.59, 2.95], [1.22, 0.06, 9.31], [10.03, 3.49, 0.01], [0.9, 9.75, 0.67], [6.19, 8.29, 3.17], [6.85, 3.88, 8.51], [6.43, 7.22, 5.98], [2.97, 8.16, 10.6], [10.77, 0.84, 0.19], [1.28, 4.12, 2.72], [10.64, 8.74, 9.78], [5.16, 6.95, 8.34], [9.95, 0.34, 4.76], [6.59, 5.6, 10.27], [8.33, 1.31, 1.23], [8.22, 9.95, 8.98], [5.92, 0.18, 7.69], [2.4, 3.19, 8.58], [3.66, 2.9, 3.34], [2.01, 2.04, 10.99], [10.35, 7.34, 7.24], [8.09, 3.49, 2.91], [8.95, 7.79, 3.33], [4.55, 4.39, 7.29], [4.91, 3.36, 10.06], [10.82, 5.88, 4.41], [9.0, 1.7, 9.24], [1.42, 7.89, 5.42], [3.52, 3.9, 1.06], [6.55, 1.24, 9.88], [8.28, 9.09, 5.49], [4.53, 9.09, 6.6], [3.57, 7.88, 3.96], [3.37, 0.01, 7.56], [7.92, 10.79, 3.04], [9.26, 9.6, 0.87], [3.4, 10.78, 4.51], [9.27, 6.76, 11.13], [4.81, 1.69, 5.84], [5.06, 9.74, 9.5], [10.15, 5.15, 9.13], [7.66, 5.84, 4.3], [8.19, 7.27, 8.55], [4.0, 9.46, 2.08], [10.61, 10.12, 7.45], [6.13, 10.0, 0.87], [5.87, 3.84, 4.51], [5.54, 0.83, 2.74], [1.22, 0.5, 6.37], [0.21, 2.84, 5.23], [7.28, 5.9, 1.63], [1.99, 5.51, 7.04], [3.6, 5.47, 9.9], [7.41, 1.64, 4.6], [8.21, 0.53, 6.77], [2.18, 0.4, 2.1], [3.4, 10.82, 10.99], [5.98, 3.03, 1.74], [0.63, 6.92, 11.15], [1.35, 4.71, 10.78], [6.16, 10.52, 4.97], [10.33, 5.35, 1.75], [2.78, 5.36, 4.55], [2.88, 6.39, 1.73], [0.24, 8.01, 2.43]], "Te": [[9.22, 5.91, 7.7], [9.6, 0.02, 1.8], [6.38, 2.7, 5.86], [4.25, 2.13, 1.74], [2.76, 3.83, 6.84], [6.07, 8.35, 7.43], [4.56, 0.4, 9.04], [10.68, 7.82, 4.13], [6.81, 3.15, 10.25], [10.67, 4.33, 3.28], [2.99, 6.93, 5.64], [1.4, 10.26, 7.72], [7.34, 7.01, 0.14], [10.66, 2.2, 9.99], [10.66, 1.42, 6.16], [2.45, 9.96, 3.12]], "Ti": [[9.65, 8.82, 8.38], [7.25, 1.89, 2.67], [3.05, 4.64, 2.86], [6.81, 4.84, 3.11], [6.09, 10.17, 2.56], [2.47, 6.5, 11.1], [7.75, 0.41, 8.55], [10.59, 5.38, 11.07], [10.84, 8.48, 0.51], [4.66, 10.9, 5.87], [5.16, 5.21, 8.92], [4.53, 7.26, 2.49], [1.72, 0.22, 0.14], [8.1, 10.85, 5.14], [7.43, 7.69, 4.41], [4.4, 9.18, 0.01], [2.76, 3.64, 10.41]]}}, "density": {"method": "The volume that VASP's r²SCAN+rVV10 gave after the learned potential's quench.", "known_error": "It was 4% from the measured density (root mean square) in 45 oxide glasses and dense films.", "g_per_cm3": 4.68}, "thermal_conductivity": {"method": "Calculated by the harmonic theory of Allen and Feldman, in r²SCAN+rVV10 without spin, by our plane-wave PAW DFT code. That relaxed the cell's atoms again at its volume, to 0.003 eV/Å, and found its force constants by perturbation theory, at 500 eV and Γ. They were interpolated to 4×4×4 wavevectors, with the long-ranged forces of the Born charges. A mode's diffusivity sums its couplings to the others by the heat flux, and we gave that sum's delta function a Gaussian's standard deviation of 1.1 meV, which is four spacings of the lower half of the modes. The modes have Bose–Einstein statistics, and the structure is frozen at every temperature. Anharmonicity, the long free paths of sound waves, any electrons' heat and a film's interfaces are left out.", "known_error": "It usually reads low, and it failed its check on films. For about 55 bulk oxide glasses at room temperature, it gave a median 0.8 of the measured value, and 0.65 to 1.1 for eight in ten. About a quarter of those were measured as diffusivities, which we multiplied by our own heat capacities. For 19 oxide and nitride films the median was 0.8 too, but that range was 0.5 to 1.6, and it predicted the changes between one laboratory's films no better than assuming none. In–Zn and In–Ga–Zn oxides read 0.45 to 0.75, and no oxide of Hf or Zr could be checked. Other temperatures are nearly unchecked, and the cold values can be much lower still, as Si₃N₄'s was at 100 K.", "at_300_k_w_per_m_k": 0.678, "along_x_y_and_z_at_300_k_w_per_m_k": [0.658, 0.74, 0.637], "by_temperature_w_per_m_k": {"100 K": 0.329, "150 K": 0.46, "200 K": 0.556, "250 K": 0.626, "300 K": 0.678, "400 K": 0.745, "500 K": 0.784, "600 K": 0.808}}, "dielectric_response": {"method": "Perturbation theory in r²SCAN+rVV10 by our DFT code, on a shifted 2×2×2 mesh, with the ions' part from the harmonic modes at Γ. One soft mode can dominate that part in a cell.", "known_error": "These weren't themselves checked against measurements. In 356 oxide cells both constants were a median 2% above those of a method in VASP, whose static constant erred by about 25% against measured oxides. That one was 1.6 to 1.8 times too high for five of nine films with much La or Zr, and only 0.4 to 0.6 of the four highest measured constants, those of Nb₂O₅, SrTa₂O₆, LaLuO₃ and a bismuth borate.", "electronic_dielectric_constant": 4.88, "static_dielectric_constant": 23.1, "mean_born_charges_e": {"O": -2.42, "Te": 4.27, "Ti": 5.37}}, "run_times": ["r²SCAN+rVV10 relaxation, perturbation theory with a field and Allen–Feldman sums in our DFT code (99 atoms): 695 s on 16 vCPUs (AMD EPYC)."]}